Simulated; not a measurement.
{"step": "CH2CCH* → CH2C* + CH*", "face": "Ru(0001)", "about": "Part of a network of reactions for the thermal atomic layer deposition of Ru on itself. The slab was cut from the crystal at rev-vdW-DF2's lattice (a = 2.711, c = 4.276 Å), and is 6.4 Å thick, with its lowest 50% of atoms held. In rev-vdW-DF2's tests of this slab with Cl, CO and an adatom, a finer k-mesh than the energies' moved an energy of adsorption by up to 0.01 eV (0.5%), a wider cell (where the site was the same) by 0.01 eV (0.6%), and more held layers by 0.07 eV (3.3%), where the percentages are of those energies' mean size.", "method": "Plane-wave PAW DFT in our DFT code. rev-vdW-DF2 made the structures and vibrations, from starts that learned potentials proposed, and r²SCAN+rVV10, optB88-vdW and RPBE are single points on those structures. optB88-vdW is close kin to rev-vdW-DF2, so their agreement shows little, and RPBE has no dispersion, so it binds large fragments too weakly. A star marks what is adsorbed. Each fragment is alone in its cell on a clean face, where a film that grows is crowded and rough. Energies are electronic, with no zero-point energy unless they say so. The slab is Ru64, with its lowest 32 atoms held, in a cell of 1.02 nm² by 22.5 Å, with a dipole correction. Its k-mesh is 2×2 shifted for structures and 3×3 shifted for energies, which are extrapolated from a Gaussian smearing of 0.2 eV. Each energy had a search for lower electronic states. rev-vdW-DF2's also tested for a magnet, and the other methods have spin only where it found one. Wavenumbers are with the slab held still, so by the reduced mass the stretch of a bond to one of its atoms is too low, by up to about half where that atom is much the lighter. Reactants and products are each at their lowest found, and apart, from runs that aren't among those timed here. Atoms count as bonded within 1.22 times the sum of their covalent radii plus 0.1 Å, and hollows of different stacking aren't told apart.", "search": "The learned potential PET-MAD began 18 scans and 40 guesses with the bonds half made, and refined the lowest, which it also tried at 24 other places. Another learned potential climbed from 32 copies of the lowest tops. DFT tried 1 of the lowest paths, and a lower one may exist. Moves between sites and conformers are taken to be faster than the step. One calculator jumped between all these structures, which is the likely cause of any warning on its trajectory's energy.", "known_errors": ["Against 15 barriers of small molecules on Ru, Rh, Ir and NiAl, derived from measurements (three are those of functionals that match molecular beams, one of them RPBE), the mean absolute error was 0.41 eV (46% of the mean size) in rev-vdW-DF2, 0.50 (55%) in r²SCAN+rVV10, 0.35 (39%) in optB88-vdW and 0.16 (18%) in RPBE. On average rev-vdW-DF2 put the 7 from the gas 0.56 eV (77%) too low, the 5 splittings on the surface 0.29 eV (31%) too low and the 3 recombinations 0.28 eV (22%) too high. In rev-vdW-DF2, 29 differences between them of over 0.2 eV (0.87 on average) were 58% off, and 86% had the right sign. So rev-vdW-DF2 missed our pass mark (0.2 eV and 25%, with differences under 50% off and 85% right in sign). RPBE met it. Trends between faces are barely tested. No measured case had a halogen, a precursor or a large ligand, or was on Mo or a silicide.", "A random 162 steps were searched again on PET-MAD alone, about three times as hard and from another seed. In rev-vdW-DF2 its top was over 0.1 eV lower (about 14% of a typical barrier) in 24, and that much higher in 11. Only 10 of the lower ones were converged saddles that lead to the products, and those were at most 0.5 eV lower.", "As a test of the program alone, VASP made r²SCAN+rVV10 single points on the same structures for 1099 steps of smaller fragments without spin. Its barriers differed from our DFT code's by a mean 0.004 eV (0.6% of their mean size), and by at most 0.03."], "outcome": "The top is a saddle that was converged on DFT's forces, with a negative curvature along its mode. DFT relaxations from its two sides gave the structures before and after it. Those could stop at 0.05 eV/Å, so either may be a shelf and no true minimum.", "top_above_the_reactants_eV": {"rev-vdW-DF2": 0.78, "r²SCAN+rVV10": 0.8, "optB88-vdW": 0.76, "RPBE": 0.77, "range": "0.04 eV, 5% of their mean size (0.04 eV without RPBE)"}, "reaction_energy_eV": {"rev-vdW-DF2": -0.5, "r²SCAN+rVV10": -0.6, "optB88-vdW": -0.54, "RPBE": -0.48, "range": "0.12 eV, 23% of their mean size (0.10 eV without RPBE)", "signs": "agree"}, "rates": {"about": "By transition-state theory, at kT/h over the highest in free energy of the top and the two sides, with no tunnelling, diffusion or count of equivalent paths. Where two fragments meet, a constant is per site, and is to be multiplied by both coverages. The adsorbate's atoms vibrate harmonically on a rigid slab, with imaginary modes and those under 50 cm⁻¹ raised to that, which understates the entropy of what is loosely bound.", "°C": [200, 300, 400], "forward": {"rev-vdW-DF2_zero_point_change_to_the_top_eV": -0.04, "rev-vdW-DF2_prefactor_over_the_top_at_300_°C_per_s": "5.1e+12", "log10_rate_constant_per_s": {"rev-vdW-DF2": [4.8, 6.2, 7.2], "r²SCAN+rVV10": [4.6, 6.0, 7.0], "optB88-vdW": [5.0, 6.4, 7.4], "RPBE": [5.0, 6.3, 7.3], "range": [0.4, 0.4, 0.4], "range_without_RPBE": [0.4, 0.4, 0.4]}}, "backward": {"rev-vdW-DF2_zero_point_change_to_the_top_eV": 0.0, "rev-vdW-DF2_prefactor_over_the_top_at_300_°C_per_s": "7.3e+12", "log10_rate_constant_per_s": {"rev-vdW-DF2": [-0.7, 1.7, 3.3], "r²SCAN+rVV10": [-2.1, 0.5, 2.4], "optB88-vdW": [-0.9, 1.5, 3.2], "RPBE": [-0.4, 1.9, 3.6], "range": [1.7, 1.4, 1.2], "range_without_RPBE": [1.4, 1.2, 0.9]}}}, "in_rev-vdW-DF2": {"apart": {"CH2CCH*": "C to 3 Ru (×2); C to 1 Ru", "CH*": "C to 3 Ru", "CH2C*": "C to 3 Ru; C to 1 Ru"}, "along_the_path": {"before": {"eV_against_the_top_on_the_structures_mesh": -0.8, "parting_C1–C3_Å": 1.42, "bonded": "C to 3 Ru (×2); C to 1 Ru"}, "top": {"eV_against_the_top_on_the_structures_mesh": 0.0, "parting_C1–C3_Å": 2.04, "bonded": "C to 2 Ru; C to 3 Ru; C to 1 Ru"}, "after": {"eV_against_the_top_on_the_structures_mesh": -1.11, "parting_C1–C3_Å": 2.86, "bonded": "C to 3 Ru (×2); C to 1 Ru"}}, "at_the_top": {"bonds_to_the_slab_Å": {"C1–Ru(s)": [1.93, 2.02], "C3–Ru(s)": [2.02, 2.06, 2.06], "C4–Ru(s)": [2.27]}, "own_bonds_Å": {"C1–H2": 1.1, "C3–C4": 1.41, "C4–H5": 1.09, "C4–H6": 1.09}, "bader_charge_e": -0.79, "bader_charges_e": {"C1": -0.43, "H2": 0.1, "C3": -0.45, "C4": -0.11, "H5": 0.05, "H6": 0.05}, "work_function_eV": {"clean": 5.3, "with_it": 4.88}, "d_band_centre_of_the_bonded_atoms_when_clean_eV": -1.46, "largest_move_of_a_slab_atom_Å": 0.14, "wavenumbers_cm-1": "286i 171 254 337 369 421 477 613 634 684 839 864 966 1248 1407 2999 3029 3078", "structure_Å": "C1 0.00 0.00 1.50; H2 -0.05 -0.02 2.60; C3 -0.50 1.97 1.34; C4 -0.46 3.04 2.26; H5 -1.37 3.35 2.77; H6 0.48 3.29 2.77; Ru(s) 0.95 1.15 0.14; Ru(s) -0.46 -1.22 0.07; Ru(s) -0.44 3.58 0.05; Ru(s) -1.86 1.11 0.12"}}, "run_times": ["a search for a fragment's poses with the learned potential PET-MAD (70 atoms): 180 s on 16 vCPUs (AMD EPYC).", "a search for a step's saddles with the learned potential PET-MAD (70 atoms): 817 s on 16 vCPUs (AMD EPYC).", "rev-vdW-DF2 search for a saddle and its ends in our DFT code, with the learned potential PET-MAD choosing the steps (70 atoms): 260 s on 16 vCPUs (AMD EPYC).", "rev-vdW-DF2 relaxation of a slab in our DFT code (64 atoms): 29 s on 16 vCPUs (AMD EPYC).", "rev-vdW-DF2 single point on a slab in our DFT code, with a search for lower electronic states, 3 runs (64 to 70 atoms): 16 to 310 s each on 16 vCPUs (AMD EPYC).", "r²SCAN+rVV10 single point on a slab in our DFT code, with a search for lower electronic states, 2 runs (64 to 70 atoms): 130 to 173 s each on 16 vCPUs (AMD EPYC).", "optB88-vdW single point on a slab in our DFT code, with a search for lower electronic states, 2 runs (64 to 70 atoms): 32 to 41 s each on 16 vCPUs (AMD EPYC).", "RPBE single point on a slab in our DFT code, with a search for lower electronic states, 2 runs (64 to 70 atoms): 24 to 36 s each on 16 vCPUs (AMD EPYC).", "searches for saddles and their ends with a learned potential, and not DFT (70 atoms): 17 s on one shared H100.", "rev-vdW-DF2 force constants of an adsorbate by finite differences in our DFT code (70 atoms): 597 s on 16 vCPUs (AMD EPYC)."]}